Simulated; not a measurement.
{"formula": "Nb4Mo3Ru", "space_group": "Pmmm", "property": "surface energy and work function", "of": {"face": "(0 1 1)", "termination": "half a plane of NbRu, with NbMo at 1.02 Å beneath it as cut"}, "method": {"name": "r²SCAN on a slab", "program": "dft", "known_error": "In our r²SCAN tests, work functions were 0.2 eV too low on average and up to 0.7 (37 faces of 16 crystals), and five elements' mean surface energies within 21% of measurement; compounds' are untested."}, "notes": ["The surface stress is rough: in our test on one face of a metal, it went from 0.8 to 1.9 N/m with the mesh and the thickness.", "The cut leaves half of one plane on each side, and a face that ends in a whole plane can have very different values.", "The cut breaks 24.6 Nb–Mo (2.77 to 2.81 Å), 15.4 Nb–Nb (3.20 to 3.22 Å), 12.3 Nb–Ru (2.77 Å), 6.2 Mo–Mo (3.24 Å), 6.2 Mo–Ru (3.18 Å) and 3.1 Ru–Ru (3.20 Å) bonds per nm², for the two new faces together.", "The slab is bare and stoichiometric. A learned potential (PET-OMat) chose its cut and starting positions, from which r²SCAN relaxed it. A reconstruction may have been missed, and no other thickness was tried."], "values": {"surface_energy_J_per_m2": 3.15, "work_function_eV": 3.64, "tensile_surface_stress_averaged_over_directions_N_per_m": 2.4, "outer_atoms_move_out_from_slab_middle_A": {"Nb": -0.24, "Ru": -0.32}}, "structure": {"cell": {"a": 3.199, "b": 4.533, "c": 9.083}, "sites": [["Nb", "1a", 0, 0, 0], ["Nb", "1c", 0, 0, 0.5], ["Nb", "2r", 0, 0.5, 0.2515], ["Mo", "1f", 0.5, 0.5, 0], ["Mo", "2s", 0.5, 0, 0.2542], ["Ru", "1h", 0.5, 0.5, 0.5]], "relaxed_in": "r²SCAN", "starting_structure": "a calculated one from the Alexandria database", "slab": {"atoms": 48, "thickness_A": 12.2, "surface_cell": {"a": 6.4, "b": 10.15, "gamma": 90.0}}}, "ground_state": {"method": "r²SCAN", "program": "dft", "energy_above_hull_meV_per_atom": 3, "magnetic_order": "none"}, "notes_on_the_results": {"notes": ["Another cut of this face gives 3.07 J/m², as the mean of its two sides.", "Another cut of this face gives 3.13 J/m², as the mean of its two sides."]}, "run_times": {"this_property": ["The learned potential PET-OMat, first guess at the structure, which DFT may not use (8 atoms): 9 s on 4 vCPUs (AMD EPYC).", "The learned potential PET-OMat, screening and relaxations of candidate slabs, 3 runs (at most 112 atoms): from 21 s (1 face) to 2.0 min (12 faces) on 16 vCPUs, summing to 2.9 min.", "r²SCAN relaxation in a fixed cell, 5 runs (cell with vacuum): from 30 s (16 atoms, 96 k-points, 4 steps) to 4.9 min (48 atoms, 24 k-points, 5 steps) on 16 vCPUs (Intel Xeon), summing to 11 min.", "r²SCAN single point, 10 runs: from 15 s (8 atoms, 1,530 k-points) to 2.7 min (48 atoms, 54 k-points, cell with vacuum) on 16 vCPUs, summing to 10 min.", "Together these used 6.5 vCPU-hours.", "These runs were for 5 cuts of its faces together."]}}